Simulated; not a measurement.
{"formula": "Zr5Ga2Si2", "space_group": "Cmce", "property": "plasma frequency and Fermi velocity", "method": {"name": "r²SCAN", "program": "The DFT code and BoltzTraP2 26.3.1", "known_error": "In our tests on 28 metals, its plasma frequencies missed the measured ones by 13% in the median and were mostly too high, most of all in the magnets Fe and FeSn, at 1.7 and 2.6 times the measured."}, "notes": ["BoltzTraP2 interpolated the bands from 714 irreducible k-points. The sums over the Fermi surface are at 300 K, without spin–orbit coupling. The plasma frequency is Drude's, unscreened. All electrons are taken to have one mean free path λ, which isn't calculated. Correlations that make electrons heavier are left out."], "structure": {"cell": {"a": 13.728, "b": 7.127, "c": 7.119}, "sites": [["Zr", "4a", 0, 0, 0], ["Zr", "16g", 0.132, 0.1784, 0.3247], ["Ga", "8d", 0.211, 0, 0], ["Si", "8f", 0, 0.1216, 0.6226]], "relaxed_in": "r²SCAN", "starting_structure": "a calculated one from the Alexandria database"}, "values": {"plasma_frequency_eV": 2.56, "rms_fermi_velocity_1e5_m_per_s": 2.82, "resistivity_times_mean_free_path_1e-16_ohm_m2": 22.9, "lowest_plasma_frequency_eV": 1.62, "highest_plasma_frequency_eV": 3.04, "resistivity_times_mean_free_path_along_best_axis_1e-16_ohm_m2": 16.8, "resistivity_times_mean_free_path_along_worst_axis_1e-16_ohm_m2": 46.6}, "ground_state": {"method": "r²SCAN", "program": "dft", "energy_above_hull_meV_per_atom": 77, "magnetic_order": "none"}, "notes_on_the_results": {"notes": ["The plasma frequency is 3.04 eV along c, 2.78 along b and 1.62 along a, with a root mean square of 2.56. On their own k-mesh, these sums have 0.61 states per eV and atom at the Fermi level.", "The resistivity times λ is 16.8 × 10⁻¹⁶ Ω m² along c, 19.9 along b and 46.6 along a, with a harmonic mean of 22.9."]}, "run_times": {"this_property": ["r²SCAN single point with band energies, 7 runs (18 atoms, 128 k-points): from 14 s (bands at 52 k-points) to 58 s (bands at 320 k-points) on 16 vCPUs (Intel Xeon), summing to 4.7 min.", "BoltzTraP2, band interpolation and Boltzmann transport, 4 runs (18 atoms, 8 bands): from 3 s (52 irreducible k-points) to 5 s (714 irreducible k-points) on 4 vCPUs (Intel Xeon), summing to 17 s.", "Together these used 76 vCPU-minutes."]}}